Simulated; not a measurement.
{"series": "Core levels after adsorption of compounds of Co on bare Mo(110)", "what_changes": "the ligands", "about": "These values are gathered from the members' own records, and the series may have further members that aren't given here. A pair of members is compared in the methods that have both. The methods disagree on it if two put it in opposite orders, each by more than any stated margin, and it's otherwise too close to tell if one is within that margin. Signs are counted likewise. A percentage is null where the mean size is within the margin. Agreement between methods doesn't show that they're right.", "quantities": [{"quantity": "Co 2p3/2 binding energy from the Fermi level, in eV", "methods_and_checks": ["Plane-wave PAW DFT in VASP 6.6.1, as the difference of total energies with and without a core hole, corrected on a surface for the hole's periodic images. Each functional takes the same structure, which r²SCAN+rVV10 in our DFT code relaxed, mostly from a learned potential's proposal. Each element's binding energies are tied to one measured line, so the functionals' agreement on their size shows little, and it's their changes between members that test them. The runs have a frozen core, and on our test molecules r²SCAN's 2p shifts of Al, Si, P and S were on average 6 to 7% larger than all-electron PySCF's, by up to 0.6 eV, and some metals' were off by as large a share or more. A small shift whose initial- and final-state parts nearly cancel can be off by a larger one. A member with unlike atoms of an element gives the sort that its note names. Unless the quantity names an element, that atom can be of another element from one member to the next, as the one that binds comes first. Outside metals each face has its own zero, its vacuum level, so a change of binding energy between faces includes that of their potentials, and spectra wouldn't show it as it stands. Members can differ in their site and coverage, and their own records have the known errors."], "members": [{"member": "Co(CO)3(NO)", "note": "2p3/2 of Co in Co(CO)3(NO), bonded to 3 C and N, and to 3 Mo of the surface; its sort is unchecked against measurements", "r²SCAN": 779.21, "RPBE": 779.26, "PBEsol": 779.27}, {"member": "CoCp(CO)2", "note": "2p3/2 of Co in CoCp(CO)2, bonded to 7 C, and to 3 Mo of the surface; its sort is unchecked against measurements", "r²SCAN": 779.18, "RPBE": 779.21, "PBEsol": 779.24}, {"member": "CoCp2", "note": "2p3/2 of Co in CoCp2, bonded to 5 C, and to 4 Mo of the surface; its own record has a doubt; its sort is unchecked against measurements", "r²SCAN": 778.59, "RPBE": 778.66, "PBEsol": 778.68}], "agreement": {"margin": 0.1, "all methods": {"on_each_member's_sign": {"agree": 3, "disagree": 0}, "on_each_pair's_order": {"agree": 2, "disagree": 0, "too_close_to_tell": 1}}, "RPBE against r²SCAN": {"on_each_member's_sign": {"agree": 3, "disagree": 0}, "on_each_pair's_order": {"agree": 2, "disagree": 0, "too_close_to_tell": 1}, "mean_difference": 0.05, "mean_absolute_difference_as_percent_of_the_mean_size": 0.0, "mean_absolute_difference_in_changes_between_members_as_percent_of_their_mean_size": 6.5}, "PBEsol against r²SCAN": {"on_each_member's_sign": {"agree": 3, "disagree": 0}, "on_each_pair's_order": {"agree": 2, "disagree": 0, "too_close_to_tell": 1}, "mean_difference": 0.07, "mean_absolute_difference_as_percent_of_the_mean_size": 0.0, "mean_absolute_difference_in_changes_between_members_as_percent_of_their_mean_size": 4.8}}}, {"quantity": "shift of the named atom's line from the free molecule's, in eV", "methods_and_checks": ["Plane-wave PAW DFT in VASP 6.6.1, as the difference of total energies with and without a core hole, corrected on a surface for the hole's periodic images. Each functional takes the same structure, which r²SCAN+rVV10 in our DFT code relaxed, mostly from a learned potential's proposal. Each element's binding energies are tied to one measured line, so the functionals' agreement on their size shows little, and it's their changes between members that test them. The runs have a frozen core, and on our test molecules r²SCAN's 2p shifts of Al, Si, P and S were on average 6 to 7% larger than all-electron PySCF's, by up to 0.6 eV, and some metals' were off by as large a share or more. A small shift whose initial- and final-state parts nearly cancel can be off by a larger one. A member with unlike atoms of an element gives the sort that its note names. Unless the quantity names an element, that atom can be of another element from one member to the next, as the one that binds comes first. Outside metals each face has its own zero, its vacuum level, so a change of binding energy between faces includes that of their potentials, and spectra wouldn't show it as it stands. Members can differ in their site and coverage, and their own records have the known errors."], "members": [{"member": "Co(CO)3(NO)", "note": "2p3/2 of Co in Co(CO)3(NO), bonded to 3 C and N, and to 3 Mo of the surface; counted from free Co(CO)3(NO)'s Co bonded to N and 3 C; its sort is unchecked against measurements", "r²SCAN": -3.92, "RPBE": -3.87, "PBEsol": -3.68}, {"member": "CoCp(CO)2", "note": "2p3/2 of Co in CoCp(CO)2, bonded to 7 C, and to 3 Mo of the surface; counted from free CoCp(CO)2's Co bonded to 7 C; its sort is unchecked against measurements", "r²SCAN": -2.66, "RPBE": -2.68, "PBEsol": -2.45}], "agreement": {"margin": 0.1, "all methods": {"on_each_member's_sign": {"agree": 2, "disagree": 0}, "on_each_pair's_order": {"agree": 1, "disagree": 0}}, "RPBE against r²SCAN": {"on_each_member's_sign": {"agree": 2, "disagree": 0}, "on_each_pair's_order": {"agree": 1, "disagree": 0}, "mean_difference": 0.015, "mean_absolute_difference_as_percent_of_the_mean_size": 1.1, "mean_absolute_difference_in_changes_between_members_as_percent_of_their_mean_size": 5.6}, "PBEsol against r²SCAN": {"on_each_member's_sign": {"agree": 2, "disagree": 0}, "on_each_pair's_order": {"agree": 1, "disagree": 0}, "mean_difference": 0.225, "mean_absolute_difference_as_percent_of_the_mean_size": 6.8, "mean_absolute_difference_in_changes_between_members_as_percent_of_their_mean_size": 2.4}}}, {"quantity": "O 1s binding energy from the Fermi level, in eV", "methods_and_checks": ["Plane-wave PAW DFT in VASP 6.6.1, as the difference of total energies with and without a core hole, corrected on a surface for the hole's periodic images. Each functional takes the same structure, which r²SCAN+rVV10 in our DFT code relaxed, mostly from a learned potential's proposal. Each element's binding energies are tied to one measured line, so the functionals' agreement on their size shows little, and it's their changes between members that test them. The runs have a frozen core, and on our test molecules r²SCAN's 2p shifts of Al, Si, P and S were on average 6 to 7% larger than all-electron PySCF's, by up to 0.6 eV, and some metals' were off by as large a share or more. A small shift whose initial- and final-state parts nearly cancel can be off by a larger one. A member with unlike atoms of an element gives the sort that its note names. Unless the quantity names an element, that atom can be of another element from one member to the next, as the one that binds comes first. Outside metals each face has its own zero, its vacuum level, so a change of binding energy between faces includes that of their potentials, and spectra wouldn't show it as it stands. Members can differ in their site and coverage, and their own records have the known errors."], "members": [{"member": "Co(CO)3(NO)", "note": "1s of O in Co(CO)3(NO), bonded to C, and to 2 Mo of the surface; its sort is unchecked against measurements", "r²SCAN": 531.32, "RPBE": 531.36, "PBEsol": 531.54}, {"member": "CoCp(CO)2", "note": "1s of O in CoCp(CO)2, bonded to C, and to 2 Mo of the surface; its sort is unchecked against measurements", "r²SCAN": 531.23, "RPBE": 531.28, "PBEsol": 531.45}], "agreement": {"margin": 0.1, "all methods": {"on_each_member's_sign": {"agree": 2, "disagree": 0}, "on_each_pair's_order": {"agree": 0, "disagree": 0, "too_close_to_tell": 1}}, "RPBE against r²SCAN": {"on_each_member's_sign": {"agree": 2, "disagree": 0}, "on_each_pair's_order": {"agree": 0, "disagree": 0, "too_close_to_tell": 1}, "mean_difference": 0.045, "mean_absolute_difference_as_percent_of_the_mean_size": 0.0, "mean_absolute_difference_in_changes_between_members_as_percent_of_their_mean_size": null}, "PBEsol against r²SCAN": {"on_each_member's_sign": {"agree": 2, "disagree": 0}, "on_each_pair's_order": {"agree": 0, "disagree": 0, "too_close_to_tell": 1}, "mean_difference": 0.22, "mean_absolute_difference_as_percent_of_the_mean_size": 0.0, "mean_absolute_difference_in_changes_between_members_as_percent_of_their_mean_size": null}}}, {"quantity": "C 1s binding energy from the Fermi level, in eV", "methods_and_checks": ["Plane-wave PAW DFT in VASP 6.6.1, as the difference of total energies with and without a core hole, corrected on a surface for the hole's periodic images. Each functional takes the same structure, which r²SCAN+rVV10 in our DFT code relaxed, mostly from a learned potential's proposal. Each element's binding energies are tied to one measured line, so the functionals' agreement on their size shows little, and it's their changes between members that test them. The runs have a frozen core, and on our test molecules r²SCAN's 2p shifts of Al, Si, P and S were on average 6 to 7% larger than all-electron PySCF's, by up to 0.6 eV, and some metals' were off by as large a share or more. A small shift whose initial- and final-state parts nearly cancel can be off by a larger one. A member with unlike atoms of an element gives the sort that its note names. Unless the quantity names an element, that atom can be of another element from one member to the next, as the one that binds comes first. Outside metals each face has its own zero, its vacuum level, so a change of binding energy between faces includes that of their potentials, and spectra wouldn't show it as it stands. Members can differ in their site and coverage, and their own records have the known errors."], "members": [{"member": "Co(CO)3(NO)", "note": "1s of C in Co(CO)3(NO), bonded to O and Co, and to 3 Mo of the surface; its sort is unchecked against measurements", "r²SCAN": 284.72, "RPBE": 284.78, "PBEsol": 284.99}, {"member": "CoCp(CO)2", "note": "1s of C in CoCp(CO)2, bonded to O and Co, and to 3 Mo of the surface; its sort is unchecked against measurements", "r²SCAN": 284.61, "RPBE": 284.69, "PBEsol": 284.91}, {"member": "CoCp2", "note": "1s of C in CoCp2, bonded to H and 2 C, and to 3 Mo of the surface; its own record has a doubt; its sort is unchecked against measurements", "r²SCAN": 284.45, "RPBE": 284.5, "PBEsol": 284.63}], "agreement": {"margin": 0.1, "all methods": {"on_each_member's_sign": {"agree": 3, "disagree": 0}, "on_each_pair's_order": {"agree": 2, "disagree": 0, "too_close_to_tell": 1}}, "RPBE against r²SCAN": {"on_each_member's_sign": {"agree": 3, "disagree": 0}, "on_each_pair's_order": {"agree": 2, "disagree": 0, "too_close_to_tell": 1}, "mean_difference": 0.0633, "mean_absolute_difference_as_percent_of_the_mean_size": 0.0, "mean_absolute_difference_in_changes_between_members_as_percent_of_their_mean_size": 11.1}, "PBEsol against r²SCAN": {"on_each_member's_sign": {"agree": 3, "disagree": 0}, "on_each_pair's_order": {"agree": 2, "disagree": 0, "too_close_to_tell": 1}, "mean_difference": 0.25, "mean_absolute_difference_as_percent_of_the_mean_size": 0.1, "mean_absolute_difference_in_changes_between_members_as_percent_of_their_mean_size": 44.4}}}, {"quantity": "shift from the substrate's own line, of a surface atom that the species has changed, in eV", "methods_and_checks": ["Plane-wave PAW DFT in VASP 6.6.1, as the difference of total energies with and without a core hole, corrected on a surface for the hole's periodic images. Each functional takes the same structure, which r²SCAN+rVV10 in our DFT code relaxed, mostly from a learned potential's proposal. Each element's binding energies are tied to one measured line, so the functionals' agreement on their size shows little, and it's their changes between members that test them. The runs have a frozen core, and on our test molecules r²SCAN's 2p shifts of Al, Si, P and S were on average 6 to 7% larger than all-electron PySCF's, by up to 0.6 eV, and some metals' were off by as large a share or more. A small shift whose initial- and final-state parts nearly cancel can be off by a larger one. A member with unlike atoms of an element gives the sort that its note names. Unless the quantity names an element, that atom can be of another element from one member to the next, as the one that binds comes first. Outside metals each face has its own zero, its vacuum level, so a change of binding energy between faces includes that of their potentials, and spectra wouldn't show it as it stands. Members can differ in their site and coverage, and their own records have the known errors."], "members": [{"member": "Co(CO)3(NO)", "note": "3d5/2 of surface Mo bonded to 10 Mo, and to O and N of the species; its sort is unchecked against measurements", "r²SCAN": 0.05, "RPBE": 0.03, "PBEsol": 0.03}, {"member": "CoCp(CO)2", "note": "3d5/2 of surface Mo bonded to 10 Mo, and to 2 C and Co of the species; its sort is unchecked against measurements", "r²SCAN": -0.41, "RPBE": -0.4, "PBEsol": -0.42}, {"member": "CoCp2", "note": "3d5/2 of surface Mo bonded to 10 Mo, and to C of the species; its own record has a doubt; its sort is unchecked against measurements", "r²SCAN": -0.18, "RPBE": -0.21, "PBEsol": -0.21}], "agreement": {"margin": 0.1, "all methods": {"on_each_member's_sign": {"agree": 2, "disagree": 0, "too_close_to_tell": 1}, "on_each_pair's_order": {"agree": 3, "disagree": 0}}, "RPBE against r²SCAN": {"on_each_member's_sign": {"agree": 2, "disagree": 0, "too_close_to_tell": 1}, "on_each_pair's_order": {"agree": 3, "disagree": 0}, "mean_difference": -0.0133, "mean_absolute_difference_as_percent_of_the_mean_size": 9.4, "mean_absolute_difference_in_changes_between_members_as_percent_of_their_mean_size": 8.7}, "PBEsol against r²SCAN": {"on_each_member's_sign": {"agree": 2, "disagree": 0, "too_close_to_tell": 1}, "on_each_pair's_order": {"agree": 3, "disagree": 0}, "mean_difference": -0.02, "mean_absolute_difference_as_percent_of_the_mean_size": 9.4, "mean_absolute_difference_in_changes_between_members_as_percent_of_their_mean_size": 4.3}}}]}